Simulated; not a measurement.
{"formula": "CaMoON2", "space_group": "P1", "property": "Bader charges", "method": {"name": "r²SCAN, with Bader's analysis of the density", "program": "our DFT code", "known_error": "In our tests on over 100 crystals, our DFT code's and VASP's mean charges of an element differed by 0.01 e in the median, and by about 0.3 e at most, in perchlorates, where our DFT code's match a calculation with all the electrons."}, "notes": ["Sites are numbered by element in the order of the structure's list, and are given only where an element's atoms differ by 0.05 e or more.", "A Bader charge is not an oxidation state: in a salt it's usually smaller, and in an alloy it also counts how the atoms share the space.", "Our own script averages the atoms' charges, and gives any maximum of the density on a bond between two like atoms of a non-metal or metalloid to those atoms.", "The remaining notes are on the crystal's structure and ground state.", "The gap in r²SCAN is typically 20 to 30% too narrow, by our tests."], "values": {"mean_charges_e": {"Ca": 1.58, "Mo": 2.41, "O": -1.28, "N": -1.35}, "charges_of_unlike_sites_e": {"Mo1": 2.33, "Mo2": 2.39, "Mo3": 2.45, "Mo4": 2.45, "O1": -1.32, "O2": -1.27, "O3": -1.24, "O4": -1.29, "N1": -1.3, "N2": -1.36, "N3": -1.25, "N4": -1.38, "N5": -1.39, "N6": -1.37, "N7": -1.43, "N8": -1.36}, "mean_basin_volumes_Å3": {"Ca": 11.8, "Mo": 9.7, "O": 12.6, "N": 13.7}}, "structure": {"cell": {"a": 5.52, "b": 5.571, "c": 9.635, "alpha": 75.06, "beta": 73.56, "gamma": 60.94}, "sites": [["Ca", "1a", 0, 0, 0], ["Ca", "1a", 0.2271, 0.3067, 0.2477], ["Ca", "1a", 0.4859, 0.5404, 0.4799], ["Ca", "1a", 0.7353, 0.7788, 0.7497], ["Mo", "1a", 0.1126, 0.1623, 0.6151], ["Mo", "1a", 0.4022, 0.3818, 0.857], ["Mo", "1a", 0.6352, 0.6327, 0.1074], ["Mo", "1a", 0.8485, 0.9261, 0.3713], ["O", "1a", 0.2643, 0.6912, 0.2834], ["O", "1a", 0.2798, 0.1451, 0.8042], ["O", "1a", 0.483, 0.0238, 0.0675], ["O", "1a", 0.7793, 0.6773, 0.2918], ["N", "1a", 0.0041, 0.5163, 0.5531], ["N", "1a", 0.0167, 0.0548, 0.4848], ["N", "1a", 0.2991, 0.6751, 0.7273], ["N", "1a", 0.4754, 0.5593, 0.9933], ["N", "1a", 0.5246, 0.0331, 0.5101], ["N", "1a", 0.7684, 0.2188, 0.2304], ["N", "1a", 0.7817, 0.1756, 0.7825], ["N", "1a", 0.9821, 0.5384, 1.0008]], "relaxed_in": "r²SCAN", "starting_structure": "a calculated one from the Open Quantum Materials Database"}, "ground_state": {"method": "r²SCAN", "program": "our DFT code", "energy_above_hull_meV_per_atom": 88, "magnetic_order": "none"}, "run_times": {"this_property": ["Our DFT code, r²SCAN single point with Bader charges (20 atoms, 168 k-points): 24 s on 16 vCPUs (AMD EPYC)."]}}